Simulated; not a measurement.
{"formula": "Ce4N2Se3", "space_group": "Pnma", "property": "band gap", "method": {"name": "HSE06, without phonons or spin–orbit coupling", "program": "dft", "known_error": "We have no test on such magnets, and in our tests on 44 magnetic insulators of 3d metals HSE06 missed the measured gap by 0.7 eV on average."}, "notes": ["The least direct gap is taken within one spin.", "HSE06's band edges were sought on its k-mesh, at points where the ground state's bands lie at or near their edges, and where its own levels pointed to a narrower gap. So a place that symmetry doesn't fix is usually taken from those bands, and is only rough.", "Coordinates of k are in the reciprocal axes of the conventional cell.", "The remaining notes are on the crystal's structure and ground state.", "r²SCAN leaves the 4f electron of trivalent Ce at the Fermi level, which can make an insulator a metal. A partly filled 4f shell has several states in r²SCAN, and a calculation can end in one that is up to 0.1 eV per atom above the lowest.", "r²SCAN can choose the wrong magnetic order, or give one to a crystal that really has none."], "caution": "The crystal's structure or ground state is in some doubt; see the notes after the results.", "values": {"band_gap_eV": 1.75, "gap_type": "indirect", "valence_top_at": "Γ", "conduction_bottom_at": "near k = (0.34, 0, 0)", "least_direct_gap_eV": 1.79, "least_direct_gap_at": "near k = (0.3, 0, 0)"}, "structure": {"cell": {"a": 7.034, "b": 11.407, "c": 10.917}, "sites": [["Ce", "4c", 0.0992, 0.25, 0.1649], ["Ce", "4c", 0.2112, 0.25, 0.5321], ["Ce", "8d", 0.1602, 0.0516, 0.8856], ["N", "8d", 0.0557, 0.6214, 0.9652], ["Se", "4c", 0.4215, 0.25, 0.7657], ["Se", "8d", 0.0634, 0.5816, 0.6371]], "relaxed_in": "r²SCAN", "starting_structure": "a calculated one from the Materials Project"}, "ground_state": {"method": "r²SCAN", "program": "dft", "energy_above_hull_meV_per_atom": 0, "band_gap_eV": 0.28, "magnetic_order": "ferromagnetic", "kind_of_order_is_decided_in_this_method": false}, "notes_on_the_results": {"notes": ["Both edges belong to the majority spin.", "HSE06's result is from a start with the d or f orbitals filled another way.", "From the usual start a spin turned over, and the run ended 18 meV per atom lower, with no atom moved.", "The remaining notes are on the crystal's structure and ground state.", "The magnetic order is undecided, since the lowest states are too close to rank with confidence."]}, "run_times": {"this_property": ["HSE06 single point with band energies, 2 runs (36 atoms, 8 k-points, bands at 7 k-points, spin-polarised): 54 min to 1.7 h each on 32 vCPUs (Intel Xeon).", "PBEsol+U single point, with its SCF unconverged, 2 runs (36 atoms, 4 k-points, spin-polarised): 9.0 to 13 min each on 4 vCPUs (Intel Xeon).", "PBEsol+U single point (36 atoms, 4 k-points, spin-polarised): 24 min on 16 vCPUs (Intel Xeon).", "PBEsol+U search for the lowest filling of the orbitals, with its SCF unconverged (36 atoms, 4 k-points, spin-polarised, light settings): 5.4 min on 4 vCPUs (Intel Xeon).", "Together these used 90 vCPU-hours."]}}